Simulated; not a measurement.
{"formula": "Ti2NbIr", "space_group": "Fm-3m", "property": "Bader charges", "method": {"name": "r²SCAN, with Bader's analysis of the density", "program": "our DFT code", "known_error": "In our tests on over 100 crystals, our DFT code's and VASP's mean charges of an element differed by 0.01 e in the median, and by about 0.3 e at most, in perchlorates, where our DFT code's match a calculation with all the electrons."}, "notes": ["A Bader charge is not an oxidation state: in a salt it's usually smaller, and in an alloy it also counts how the atoms share the space.", "Our own script averages the atoms' charges, and gives any maximum of the density on a bond between two like atoms of a non-metal or metalloid to those atoms.", "Electrons between the atoms, as in an electride, count as an atom's unless the density has a maximum there.", "The values leave out spin–orbit coupling."], "caution": "The crystal's structure or ground state is in some doubt; see the notes after the results.", "values": {"mean_charges_e": {"Ti": 1.24, "Nb": 0.05, "Ir": -2.53}, "mean_basin_volumes_Å3": {"Ti": 9.9, "Nb": 17.3, "Ir": 25.3}}, "structure": {"cell": {"a": 6.298}, "sites": [["Ti", "8c", 0.25, 0.25, 0.25], ["Nb", "4a", 0, 0, 0], ["Ir", "4b", 0.5, 0.5, 0.5]], "relaxed_in": "r²SCAN", "starting_structure": "a calculated one from the Alexandria database"}, "ground_state": {"method": "r²SCAN", "program": "our DFT code", "energy_above_hull_meV_per_atom": 49, "magnetic_order": "none"}, "notes_on_the_results": {"notes": ["The remaining notes are on the crystal's structure and ground state.", "The crystal lies 49 meV per atom above another structure of this formula, one from OQMD in space group Ama2."]}, "run_times": {"this_property": ["Our DFT code, r²SCAN single point with Bader charges (4 atoms, 15×15×15 k-mesh): 9 s on 4 vCPUs (Intel Xeon)."]}}